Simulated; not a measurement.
{"material": "amorphous SiO₂/largely crystalline HfO₂ with an oxide layer of 50% Lu and 50% Sc", "family": "dipole layers between amorphous silica and largely crystalline hafnia", "design": {"dopant": "Sc", "codopant": "Lu", "share": 50}, "added_cations_1e14_per_cm2": {"Lu": 3.63, "Sc": 3.63}, "method": "Learned potentials made this structure. NEP89 quenched the two films, and PET-MAD relaxed them, and then, with every mass set to 25 u, melted the middle of the stack at 5000 K, held it at 3200 K for 4.5 ps, cooled it to 1400 K in 9 ps and then to 100 K, and relaxed it. r²SCAN at 500 eV (PAW, Γ point, dipole correction) then relaxed it for up to 12 steps, towards 0.12 eV/Å. Atoms tagged 0 stayed where the potentials put them, and those tagged 2 moved as one body. The undoped stacks' and crystalline oxides' values were calculated beforehand in the DFT code, with the same PAW files. A threshold shift is the vacuum step of a blank, which is the same stack with a layer of HfO₂, less this stack's.", "check_against_measurements": "This method missed its check: for six elements, differences between mean shifts were 0.32 V off, where 0.25 was allowed and predicting no change gives 0.44. That supports a large change's direction, and not its size. The other quantities are unchecked. No measured shift was compared for Lu. Measured with Sc alone, in other stacks: −0.05 V for a whole film of its oxide, with fixed charge taken out (Adachi et al., ECS Transactions 11(4), 157, 2007).", "limits": "There is no silicon channel, gate metal or fixed charge, and the layer was put at the interface by hand. The potentials have no explicit long-range electrostatics. PET-MAD's energies favour large dipoles more than r²SCAN's do, so it probably exaggerates differences between layers. The slab's free faces can set its gap. The melt's height is fixed by an assumed volume for each oxide, which the added thickness mostly repeats.", "note": "This is one small glass. Its step scatters from glass to glass by 0.6 to 1.2 V, depending on the layer, so only the mean of many is a prediction. A state's shares are as the DFT code divides it among the atoms, and another division would give other shares.", "zero_of_the_shifts": "The blank only adds HfO₂ to HfO₂, which should shift nothing, yet its vacuum step lies 0.26 ± 0.05 V from that of the stack with no layer, for an unknown cause. So the zero of these shifts is unsure by about that much, and those from the blank were mostly more negative than the measured ones. This layer's mean shift is negative from the blank and positive from the stack with no layer, so the calculation doesn't show which way it moves a threshold.", "threshold_shift_of_all_cells_V": {"mean": -0.151, "standard_error": 0.079, "cells": 128, "mean_from_the_stack_with_no_layer": 0.113}, "r2SCAN": {"vacuum_step_hafnia_less_silica_eV": -2.397, "slab_gap_eV": 3.72, "highest_filled_state_shares": {"Si": 0.03, "O": 0.95, "Hf": 0.0, "Lu": 0.0, "Sc": 0.01}, "lowest_empty_state_shares": {"Si": 0.0, "O": 0.4, "Hf": 0.6, "Lu": 0.0, "Sc": 0.0}, "threshold_shift_V": 0.485, "largest_force_left_eV_per_angstrom": 0.112, "dopants": {"Lu": {"effective_coordination_number": 5.48, "oxygen_bond_angstrom": 2.241, "share_of_its_oxygens_on_Si": 0.75, "share_of_its_oxygens_on_Hf": 0.35}, "Sc": {"effective_coordination_number": 4.54, "oxygen_bond_angstrom": 2.036, "share_of_its_oxygens_on_Si": 0.84, "share_of_its_oxygens_on_Hf": 0.26}}, "Si_O_Si_bridges": 36, "oxygens_on_one_Si": 24, "O_O_bonds": 0}, "structure_from_the_learned_potentials": {"cell_angstrom": [10.5, 10.5, 29.0], "elements": "Si Si O O O O Si Si O Si Si Si O O Si O O O O O Si Si Si O Si Si O O Si Si O Si O O O O O Si Si O O O O O O O O O O O Si O Si O O O Si O O O Si O O O O O O O O Si Si O O O O O O O O Hf Hf O Hf Hf O O Hf O O Hf Hf O O O Hf O O O O O O O Hf O O Hf Hf Hf Hf O O Hf Hf O O O Hf Hf O O O O O O Hf O O Hf Hf O O O O Hf O O Hf O O O Hf O Hf O Lu O O O Lu O O O Sc O Sc O Lu Lu O O O O Sc Sc", "tags": "01010001011101111101010101100000111011110001101110110101101000011001101012222211222222211221121212121111111222211221222111212212121221111122111111111111111111111111", "positions_angstrom": [[0.085, 1.847, 6.388], [1.076, 8.199, 9.418], [5.733, 1.923, 9.051], [7.978, 2.46, 16.124], [9.48, 2.924, 5.757], [9.494, 8.159, 6.328], [8.336, 3.964, 6.384], [3.948, 2.909, 14.538], [6.788, 7.422, 6.099], [0.906, 1.086, 16.722], [6.84, 1.922, 10.246], [5.72, 1.113, 12.983], [6.843, 3.628, 5.81], [3.212, 7.178, 14.593], [4.863, 7.423, 11.29], [3.642, 8.13, 12.108], [6.133, 7.889, 12.286], [6.867, 1.505, 14.104], [8.656, 5.58, 6.28], [8.995, 3.188, 13.665], [0.212, 9.227, 6.68], [10.372, 6.708, 13.231], [4.4, 2.756, 8.656], [8.295, 5.774, 10.568], [8.275, 7.118, 6.76], [8.737, 7.128, 9.865], [1.638, 9.114, 10.64], [4.267, 8.167, 5.317], [3.259, 9.254, 6.067], [3.869, 7.798, 8.436], [1.657, 8.867, 5.956], [5.261, 3.991, 6.071], [7.896, 9.22, 13.572], [0.091, 7.236, 14.709], [10.481, 5.098, 13.092], [4.216, 2.88, 5.446], [6.701, 4.161, 14.544], [3.284, 5.689, 15.22], [7.707, 2.899, 14.54], [3.846, 3.327, 10.051], [1.594, 2.156, 5.839], [10.28, 0.24, 6.192], [2.362, 7.375, 8.863], [4.822, 7.959, 9.762], [4.759, 2.493, 13.092], [8.092, 7.309, 8.381], [8.266, 1.601, 9.553], [1.917, 9.58, 13.307], [6.862, 3.345, 11.088], [3.715, 9.208, 7.638], [7.788, 8.133, 12.348], [8.228, 8.415, 10.812], [5.203, 6.975, 5.996], [6.398, 9.757, 15.66], [8.313, 3.641, 7.965], [6.86, 7.41, 15.152], [7.695, 8.846, 15.19], [0.012, 2.103, 7.99], [10.367, 7.192, 9.765], [4.516, 6.73, 7.436], [3.172, 1.799, 6.116], [5.078, 5.465, 5.371], [3.427, 1.845, 7.727], [4.794, 5.85, 11.403], [9.876, 3.484, 10.173], [3.462, 0.288, 5.56], [4.916, 3.97, 7.683], [3.659, 9.397, 16.041], [6.296, 0.903, 11.482], [9.313, 2.744, 8.858], [2.046, 8.551, 12.103], [0.502, 9.185, 8.298], [8.068, 2.465, 19.901], [4.249, 4.2, 21.87], [1.773, 2.445, 23.628], [4.582, 5.95, 23.682], [9.832, 2.442, 23.682], [1.773, 5.947, 23.629], [0.209, 2.443, 16.259], [9.302, 5.968, 18.235], [3.139, 9.447, 22.155], [7.022, 9.448, 23.626], [5.727, 7.696, 23.256], [0.475, 4.192, 23.257], [4.249, 0.698, 21.871], [1.721, 7.697, 21.669], [0.474, 7.693, 23.256], [7.839, 4.313, 18.03], [5.26, 4.161, 18.062], [0.478, 0.693, 23.258], [8.39, 9.446, 22.155], [5.521, 5.924, 19.835], [2.676, 7.62, 17.915], [9.502, 0.694, 21.87], [4.009, 2.54, 18.291], [6.972, 7.693, 21.669], [1.161, 10.308, 15.798], [1.773, 9.445, 23.628], [0.252, 9.441, 19.697], [7.023, 5.948, 23.629], [9.014, 5.55, 16.204], [2.823, 9.546, 19.762], [6.638, 4.171, 19.624], [0.222, 2.414, 19.667], [5.48, 2.399, 19.784], [1.397, 7.713, 19.525], [1.328, 4.193, 19.558], [3.138, 5.949, 22.155], [5.724, 0.696, 23.257], [4.581, 9.446, 23.682], [7.019, 2.445, 23.627], [4.102, 9.27, 18.108], [9.17, 9.327, 18.187], [9.832, 5.944, 23.68], [1.722, 4.196, 21.672], [5.036, 0.694, 17.935], [8.388, 2.443, 22.156], [8.389, 5.944, 22.155], [4.579, 2.449, 23.683], [5.517, 9.426, 19.716], [4.711, 2.41, 15.907], [0.3, 6.008, 19.726], [9.499, 4.192, 21.871], [0.052, 7.733, 17.82], [3.139, 2.448, 22.155], [6.971, 0.695, 21.671], [10.311, 0.63, 17.906], [5.724, 4.197, 23.258], [9.147, 2.582, 18.075], [6.969, 4.198, 21.672], [7.945, 7.6, 18.079], [1.722, 0.698, 21.67], [9.5, 7.695, 21.868], [6.642, 7.663, 19.603], [5.234, 7.63, 18.025], [2.813, 6.007, 20.014], [6.563, 0.657, 19.607], [2.817, 2.353, 20.0], [4.25, 7.698, 21.868], [9.832, 9.444, 23.682], [1.314, 0.722, 19.616], [8.087, 5.921, 20.023], [4.069, 5.881, 18.359], [2.245, 1.219, 17.734], [1.503, 8.011, 15.945], [1.817, 5.457, 15.839], [4.512, 5.785, 16.284], [2.542, 2.136, 14.524], [6.84, 5.468, 16.113], [7.722, 0.663, 17.961], [2.744, 4.188, 18.139], [4.754, 10.46, 13.569], [8.993, 4.297, 11.678], [8.908, 9.216, 16.149], [2.801, 0.19, 14.584], [10.385, 4.222, 18.056], [0.017, 4.417, 15.204], [4.955, 8.447, 14.463], [3.722, 4.485, 14.198], [8.788, 6.961, 12.853], [8.058, 9.444, 19.965], [1.021, 7.32, 12.272], [6.396, 1.093, 16.326], [4.952, 3.973, 11.499]]}, "structure_after_r2SCAN": {"cell_angstrom": [10.5, 10.5, 29.0], "elements": "Si Si O O O O Si Si O Si Si Si O O Si O O O O O Si Si Si O Si Si O O Si Si O Si O O O O O Si Si O O O O O O O O O O O Si O Si O O O Si O O O Si O O O O O O O O Si Si O O O O O O O O Hf Hf O Hf Hf O O Hf O O Hf Hf O O O Hf O O O O O O O Hf O O Hf Hf Hf Hf O O Hf Hf O O O Hf Hf O O O O O O Hf O O Hf Hf O O O O Hf O O Hf O O O Hf O Hf O Lu O O O Lu O O O Sc O Sc O Lu Lu O O O O Sc Sc", "tags": "01010001011101111101010101100000111011110001101110110101101000011001101012222211222222211221121212121111111222211221222111212212121221111122111111111111111111111111", "positions_angstrom": [[0.085, 1.847, 6.388], [1.067, 8.189, 9.407], [5.733, 1.923, 9.051], [7.753, 2.547, 15.918], [9.48, 2.924, 5.757], [9.494, 8.159, 6.328], [8.336, 3.964, 6.384], [3.821, 2.905, 14.218], [6.788, 7.422, 6.099], [0.717, 1.133, 16.469], [6.847, 1.882, 10.207], [5.642, 1.031, 12.805], [6.843, 3.628, 5.81], [3.042, 7.115, 14.434], [4.913, 7.451, 11.2], [3.69, 8.125, 12.069], [6.167, 7.921, 12.164], [6.754, 1.467, 13.942], [8.656, 5.58, 6.28], [8.964, 3.064, 13.516], [0.212, 9.227, 6.68], [10.385, 6.656, 13.055], [4.4, 2.756, 8.656], [8.227, 5.873, 10.64], [8.275, 7.118, 6.76], [8.729, 7.165, 9.853], [1.614, 9.086, 10.662], [4.267, 8.167, 5.317], [3.259, 9.254, 6.067], [3.869, 7.798, 8.436], [1.657, 8.867, 5.956], [5.261, 3.991, 6.071], [7.752, 9.386, 13.42], [0.191, 6.91, 14.602], [10.265, 5.069, 12.854], [4.216, 2.88, 5.446], [6.654, 4.164, 14.14], [3.211, 5.582, 14.903], [7.61, 2.867, 14.297], [3.854, 3.335, 10.049], [1.594, 2.156, 5.839], [10.28, 0.24, 6.192], [2.362, 7.375, 8.863], [4.848, 8.042, 9.712], [4.675, 2.387, 12.853], [8.092, 7.309, 8.381], [8.289, 1.589, 9.544], [1.834, 9.329, 13.363], [6.856, 3.286, 11.082], [3.715, 9.208, 7.638], [7.794, 8.282, 12.214], [8.234, 8.532, 10.685], [5.203, 6.975, 5.996], [6.247, 9.724, 15.53], [8.313, 3.641, 7.965], [6.765, 7.416, 14.901], [7.554, 8.875, 14.99], [0.012, 2.103, 7.99], [10.359, 7.184, 9.766], [4.516, 6.73, 7.436], [3.172, 1.799, 6.116], [5.078, 5.465, 5.371], [3.427, 1.845, 7.727], [4.826, 5.888, 11.275], [9.877, 3.527, 10.13], [3.462, 0.288, 5.56], [4.916, 3.97, 7.683], [3.5, 9.445, 15.8], [6.314, 0.789, 11.365], [9.313, 2.744, 8.858], [2.07, 8.424, 12.064], [0.502, 9.185, 8.298], [7.858, 2.487, 19.634], [4.012, 4.231, 21.584], [1.536, 2.475, 23.342], [4.345, 5.98, 23.396], [9.595, 2.473, 23.397], [1.536, 5.978, 23.343], [-0.027, 2.465, 16.038], [9.12, 6.017, 17.96], [2.902, 9.477, 21.869], [6.785, 9.479, 23.341], [5.49, 7.726, 22.971], [0.238, 4.223, 22.972], [4.012, 0.728, 21.585], [1.484, 7.728, 21.384], [0.237, 7.724, 22.97], [7.662, 4.348, 17.779], [5.077, 4.159, 17.782], [0.241, 0.724, 22.972], [8.153, 9.476, 21.869], [5.313, 5.943, 19.539], [2.497, 7.642, 17.589], [9.265, 0.725, 21.584], [3.821, 2.559, 18.036], [6.735, 7.724, 21.384], [1.007, 10.407, 15.506], [1.536, 9.476, 23.342], [0.05, 9.46, 19.457], [6.786, 5.979, 23.344], [8.843, 5.57, 15.964], [2.619, 9.571, 19.464], [6.434, 4.19, 19.342], [0.019, 2.44, 19.38], [5.276, 2.418, 19.525], [1.21, 7.734, 19.224], [1.124, 4.226, 19.279], [2.901, 5.98, 21.869], [5.487, 0.726, 22.972], [4.344, 9.476, 23.396], [6.782, 2.476, 23.341], [3.934, 9.294, 17.848], [8.999, 9.354, 17.942], [9.595, 5.974, 23.394], [1.485, 4.227, 21.386], [4.861, 0.722, 17.672], [8.152, 2.474, 21.87], [8.152, 5.975, 21.869], [4.342, 2.48, 23.397], [5.32, 9.446, 19.441], [4.526, 2.404, 15.613], [0.102, 6.04, 19.462], [9.262, 4.222, 21.585], [-0.118, 7.768, 17.558], [2.902, 2.479, 21.869], [6.734, 0.726, 21.385], [10.159, 0.625, 17.648], [5.487, 4.228, 22.973], [8.961, 2.633, 17.797], [6.732, 4.228, 21.386], [7.767, 7.644, 17.809], [1.485, 0.729, 21.384], [9.263, 7.726, 21.582], [6.445, 7.681, 19.31], [5.054, 7.653, 17.733], [2.621, 6.072, 19.721], [6.374, 0.682, 19.321], [2.609, 2.36, 19.732], [4.013, 7.728, 21.582], [9.595, 9.474, 23.396], [1.113, 0.746, 19.337], [7.874, 5.96, 19.747], [3.893, 5.898, 18.054], [2.065, 1.278, 17.452], [1.41, 8.188, 15.624], [1.872, 4.961, 15.473], [4.434, 5.75, 15.978], [2.396, 2.179, 14.158], [6.719, 5.412, 15.791], [7.564, 0.689, 17.691], [2.574, 4.218, 17.92], [4.643, 10.413, 13.398], [8.849, 4.234, 11.573], [8.812, 9.222, 15.899], [2.709, 0.251, 14.361], [10.212, 4.269, 17.784], [-0.115, 4.433, 14.954], [4.81, 8.389, 14.281], [3.797, 4.49, 13.786], [8.913, 7.274, 12.793], [7.847, 9.478, 19.698], [1.159, 7.107, 12.168], [6.225, 1.1, 16.078], [4.941, 4.017, 11.482]]}, "run_times": ["melt and quench of 2 cells with the learned potential PET-MAD, 64 runs (164 atoms): 2,068 to 5,318 s each on 4 vCPUs (AMD EPYC, Intel Xeon).", "r²SCAN relaxation, 128 runs (164 atoms): 130 to 958 s each on 16 vCPUs (AMD EPYC, Intel Xeon).", "HSE06 single point, 4 runs (164 atoms): 495 to 709 s each on 16 vCPUs (AMD EPYC)."]}